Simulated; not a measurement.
{"formula": "BaIn2Se2S2", "space_group": "Cccm", "property": "effective masses", "method": {"name": "r²SCAN+rVV10 without spin–orbit coupling or phonons, as the bare bands' conductivity masses, averaged over each edge's carriers at 300 K", "program": "The DFT code and BoltzTraP2 26.3.1", "known_error": "In our tests against HSE06 with spin–orbit coupling, r²SCAN's mean masses were 8% off for the electrons of 12 semiconductors and 13% off for the holes of nine, which were mostly too light."}, "notes": ["A carrier's mass is the harmonic mean over directions.", "The distance to the next band is the least at one k-point, among the states within 0.1 eV of the edge.", "Spin–orbit coupling on its heavy atoms can change the masses markedly.", "The remaining notes are on the crystal's structure and ground state.", "The gap in r²SCAN+rVV10 is typically 20 to 30% too narrow, by our tests."], "structure": {"cell": {"a": 6.68, "b": 11.146, "c": 11.118}, "sites": [["Ba", "4a", 0, 0, 0.25], ["In", "8l", 0.0035, 0.2711, 0], ["Se", "8k", 0.25, 0.25, 0.3236], ["S", "8l", 0.2212, 0.0834, 0]], "relaxed_in": "r²SCAN+rVV10", "starting_structure": "a calculated one, made by putting other elements into a structure from the Materials Project or the Crystallography Open Database and relaxing it with the learned potential PET-OMat"}, "values": {"electron_mass_mₑ": 0.3, "electron_masses_by_direction_mₑ": {"along a": 0.2, "along c": 0.36, "along b": 0.44}, "electron_density_of_states_mass_mₑ": 0.3, "effective_density_of_conduction_states_at_300_K_per_cm3": 4.2e+18, "conduction_bottom_at": "Γ", "distance_to_the_next_conduction_band_eV": 0.68, "hole_mass_mₑ": 0.97, "hole_masses_by_direction_mₑ": {"along c": 0.45, "along a": 1.6, "along b": 4.5}, "hole_density_of_states_mass_mₑ": 1.6, "effective_density_of_valence_states_at_300_K_per_cm3": 4.9e+19, "valence_top_at": "Γ", "distance_to_the_next_valence_band_eV": 0.02}, "ground_state": {"method": "r²SCAN+rVV10", "program": "dft", "energy_above_hull_meV_per_atom": 13, "magnetic_order": "none"}, "run_times": {"this_property": ["r²SCAN+rVV10 single point with band energies, 6 runs (14 atoms, 24 k-points): from 10 s (bands at 32 k-points) to 29 s (bands at 208 k-points) on 16 vCPUs (AMD EPYC), summing to 2.2 min.", "BoltzTraP2, band interpolation and Boltzmann transport (14 atoms, 6 bands, 631 irreducible k-points): 18 s on 4 vCPUs (AMD EPYC).", "Together these used 37 vCPU-minutes."]}}